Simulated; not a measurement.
{"formula": "LiAgS", "space_group": "Fddd", "property": "orbital make-up of the electronic states", "method": {"name": "r²SCAN, with Löwdin's projections of the states", "program": "our DFT code", "known_error": "In our tests on 61 crystals, our DFT code and VASP agreed within 0.05 eV on a centre and 1 point on a share nine times in ten, but another choice of orbitals often changes a share by 10 to 60% of itself, and typically moves a centre by 0.1 eV, or by 0.3 for an early metal's d and 0.7 for a metal's p."}, "notes": ["Our DFT code projects the states on free atoms' orbitals, made orthogonal by Löwdin's method, and our own script averages over energy, so counts and shares are approximate.", "A shell's centre is the mean energy of the middle 80% of its filled states, over all its element's atoms, and its marks are the means around their 10% and 90% points. Its count includes its share of the bonds, so a formally empty shell has one too.", "Energies are from the valence-band top, and states are counted down to −12 eV, or −17 for S 3p. A shell may have gaps between its marks, so its centre is a mean and needn't be a level. Weight in a distant band can pull a mark far out, and the centre too.", "The shares of the highest filled and the lowest empty state are means over any states that are degenerate with them. Those within 0.3 eV can differ, since a flatter band nearby can outweigh that state.", "The remaining notes are on the crystal's structure and ground state.", "r²SCAN puts Cu's and Ag's filled d levels too high, so such a compound's gap is typically 0.6 to 1.1 eV too narrow, and can close."], "caution": "Some of these results are doubtful; see the notes after them.", "structure": {"origin_choice": 2, "cell": {"a": 8.347, "b": 9.308, "c": 11.625}, "sites": [["Li", "16g", 0.125, 0.125, 0.4881], ["Ag", "16c", 0, 0, 0], ["S", "16f", 0.125, 0.4192, 0.125]], "relaxed_in": "r²SCAN", "starting_structure": "a calculated one, made by putting other elements into a structure from the Materials Project or the Crystallography Open Database and relaxing it with the learned potential PET-OMat"}, "values": {"filled_shells": {"Ag 4d": {"electrons_per_atom": 9.8, "centre_eV": -3.56, "lower_mark_eV": -4.7, "upper_mark_eV": -2.0}, "S 3p": {"electrons_per_atom": 5.2, "centre_eV": -2.52, "lower_mark_eV": -4.9, "upper_mark_eV": -0.8}}, "shares_within_0.3_eV_of_the_valence_band_top_percent": {"S 3p": 53, "Ag 4d": 33, "the rest": 14}, "shares_within_0.3_eV_of_the_conduction_band_bottom_percent": {"S 3p": 4, "Ag 4d": 1, "the rest": 95}, "shares_of_the_highest_filled_state_percent": {"S 3p": 52, "Ag 4d": 34, "the rest": 13}, "shares_of_the_lowest_empty_state_percent": {"S 3p": 2, "the rest": 98}}, "ground_state": {"method": "r²SCAN", "program": "our DFT code", "energy_above_hull_meV_per_atom": 0, "magnetic_order": "none"}, "notes_on_the_results": {"notes": ["The rest of the states lies in shells that aren't named, such as most elements' outer s, or in no orbital, as between the atoms. At the conduction-band bottom it is so large that the named shells are a poor description. Most metals' empty p shells aren't projected on, so their neighbours' counts and shares take in part of that weight."]}, "run_times": {"this_property": ["Our DFT code, r²SCAN single point with density of states (12 atoms, 5×5×5 k-mesh, 10×10×10 k-mesh for the density of states): 7 s on 16 vCPUs (AMD EPYC)."]}}